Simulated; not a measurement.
{"formula": "EuOs4B4", "space_group": "P4_2/n", "property": "Bader charges", "method": {"name": "r²SCAN, with Bader's analysis of the density", "program": "our DFT code", "known_error": "In our tests on over 100 crystals, our DFT code's and VASP's mean charges of an element differed by 0.01 e in the median, and by about 0.3 e at most, in perchlorates, where our DFT code's match a calculation with all the electrons."}, "notes": ["A Bader charge is not an oxidation state: in a salt it's usually smaller, and in an alloy it also counts how the atoms share the space.", "Our own script averages the atoms' charges, and gives any maximum of the density on a bond between two like atoms of a non-metal or metalloid to those atoms.", "Electrons between the atoms, as in an electride, count as an atom's unless the density has a maximum there.", "The values leave out spin–orbit coupling.", "The remaining notes are on the crystal's structure and ground state.", "r²SCAN puts Eu's filled 4f levels too high, which narrows the gap of a compound of divalent Eu or closes it, and its volume can be 5% too small. It also binds trivalent Eu too weakly, by about 0.6 eV for each Eu atom beyond its usual error, in our test against measurement.", "r²SCAN can choose the wrong magnetic order in a metal."], "values": {"mean_charges_e": {"Eu": 1.48, "Os": -0.21, "B": -0.16}, "mean_basin_volumes_Å3": {"Eu": 17.2, "Os": 16.4, "B": 8.0}}, "structure": {"origin_choice": 2, "cell": {"a": 7.567, "c": 3.997}, "sites": [["Eu", "2a", 0.25, 0.25, 0.25], ["Os", "8g", 0.1054, 0.6416, 0.1367], ["B", "8g", 0.0321, 0.9138, 0.1385]], "relaxed_in": "r²SCAN", "starting_structure": "a calculated one from the Materials Project"}, "ground_state": {"method": "r²SCAN", "program": "our DFT code", "energy_above_hull_meV_per_atom": 0, "magnetic_order": "ferromagnetic"}, "run_times": {"this_property": ["Our DFT code, r²SCAN single point with Bader charges (18 atoms, 512 k-points, spin-polarised): 71 s on 16 vCPUs (AMD EPYC)."]}}